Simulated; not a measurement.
{"material": "amorphous SiO₂/largely crystalline HfO₂ with an oxide layer of 50% Ac and 50% Ge", "family": "dipole layers between amorphous silica and largely crystalline hafnia", "design": {"dopant": "Ge", "codopant": "Ac", "share": 50}, "added_cations_1e14_per_cm2": {"Ac": 3.63, "Ge": 3.63}, "method": "Learned potentials made this structure. NEP89 quenched the two films, and PET-MAD relaxed them, and then, with every mass set to 25 u, melted the middle of the stack at 5000 K, held it at 3200 K for 4.5 ps, cooled it to 1400 K in 9 ps and then to 100 K, and relaxed it. r²SCAN at 500 eV (PAW, Γ point, dipole correction) then relaxed it for up to 12 steps, towards 0.12 eV/Å. Atoms tagged 0 stayed where the potentials put them, and those tagged 2 moved as one body. The undoped stacks' and crystalline oxides' values were calculated beforehand in the DFT code, with the same PAW files. A threshold shift is the vacuum step of a blank, which is the same stack with a layer of HfO₂, less this stack's.", "check_against_measurements": "This method missed its check: for six elements, differences between mean shifts were 0.32 V off, where 0.25 was allowed and predicting no change gives 0.44. That supports a large change's direction, and not its size. The other quantities are unchecked. No measured shift was compared for Ac. No measured shift was compared for Ge.", "limits": "There is no silicon channel, gate metal or fixed charge, and the layer was put at the interface by hand. The potentials have no explicit long-range electrostatics. PET-MAD's energies favour large dipoles more than r²SCAN's do, so it probably exaggerates differences between layers. The slab's free faces can set its gap. The melt's height is fixed by an assumed volume for each oxide, which the added thickness mostly repeats.", "note": "This is one small glass. Its step scatters from glass to glass by 0.6 to 1.2 V, depending on the layer, so only the mean of many is a prediction. A state's shares are as the DFT code divides it among the atoms, and another division would give other shares.", "zero_of_the_shifts": "The blank only adds HfO₂ to HfO₂, which should shift nothing, yet its vacuum step lies 0.26 ± 0.05 V from that of the stack with no layer, for an unknown cause. So the zero of these shifts is unsure by about that much, and those from the blank were mostly more negative than the measured ones.", "threshold_shift_of_all_cells_V": {"mean": -0.442, "standard_error": 0.082, "cells": 124, "mean_from_the_stack_with_no_layer": -0.177}, "r2SCAN": {"vacuum_step_hafnia_less_silica_eV": 0.971, "slab_gap_eV": 2.45, "highest_filled_state_shares": {"Si": 0.0, "O": 0.95, "Hf": 0.05, "Ge": 0.0, "Ac": 0.0}, "lowest_empty_state_shares": {"Si": 0.13, "O": 0.61, "Hf": 0.14, "Ge": 0.12, "Ac": 0.01}, "threshold_shift_V": -2.903, "largest_force_left_eV_per_angstrom": 0.061, "dopants": {"Ac": {"effective_coordination_number": 4.58, "oxygen_bond_angstrom": 2.456, "share_of_its_oxygens_on_Si": 0.29, "share_of_its_oxygens_on_Hf": 0.5}, "Ge": {"effective_coordination_number": 4.13, "oxygen_bond_angstrom": 1.774, "share_of_its_oxygens_on_Si": 0.47, "share_of_its_oxygens_on_Hf": 0.35}}, "Si_O_Si_bridges": 41, "oxygens_on_one_Si": 14, "O_O_bonds": 0}, "structure_from_the_learned_potentials": {"cell_angstrom": [10.5, 10.5, 30.0], "elements": "Si O O O O Si Si O O O Si O Si O O Si Si O Si Si O O O O O O O Si O O Si O O O O O O O Si O Si Si O O Si O Si O O O O Si O O O O Si O O O Si O O Si O O Si O O Si Si Si O Hf Hf O O O O O O O O Hf O Hf O O O O O Hf O Hf O Hf O O O O O Hf Hf O O Hf Hf O O O O O Hf Hf O O O O Hf Hf O O O O Hf Hf O O O O Hf Hf O O Hf Hf O Hf Hf O O O Hf O Ge O Ge Ac O O O Ac O O Ge Ge O O O Ac O O O O O Ac", "tags": "0000010110110111001010101011001011000011011001010110110111100001101001002212221211111122212121211221211122121112221111221221121112222221122122111111111111111111111111", "positions_angstrom": [[2.89, 8.423, 6.025], [7.888, 6.806, 6.373], [8.286, 2.009, 7.351], [9.665, 8.575, 5.877], [4.387, 8.602, 5.45], [4.119, 4.438, 11.38], [6.776, 9.222, 8.906], [4.6, 3.545, 10.135], [10.338, 5.826, 13.04], [8.072, 8.752, 8.042], [1.568, 9.119, 11.427], [8.41, 4.99, 11.221], [1.938, 3.24, 7.092], [7.332, 0.133, 9.433], [4.321, 6.06, 11.232], [8.223, 6.051, 9.936], [1.843, 8.073, 8.566], [3.144, 2.26, 6.612], [10.437, 7.415, 13.489], [1.388, 6.0, 6.567], [6.51, 1.944, 10.864], [4.971, 0.527, 5.86], [2.677, 9.848, 12.346], [1.742, 9.541, 5.668], [6.621, 6.033, 9.727], [8.966, 5.626, 8.561], [8.588, 7.508, 10.651], [6.6, 3.857, 15.584], [0.643, 9.047, 8.025], [0.4, 2.81, 6.788], [10.498, 1.108, 10.431], [2.182, 4.626, 6.329], [1.213, 0.985, 13.873], [7.4, 1.577, 13.53], [7.006, 9.18, 5.615], [5.868, 2.868, 6.304], [1.496, 6.551, 8.098], [10.315, 5.756, 6.269], [2.618, 0.22, 13.774], [5.875, 8.551, 10.087], [8.16, 8.385, 6.448], [7.612, 0.626, 10.914], [2.514, 3.74, 14.396], [10.125, 0.452, 6.397], [8.85, 5.644, 6.938], [1.129, 2.164, 10.855], [0.329, 9.528, 6.487], [2.178, 8.344, 10.119], [4.987, 1.571, 8.363], [9.005, 1.433, 11.075], [6.565, 7.386, 12.354], [9.874, 1.693, 7.369], [0.427, 10.14, 10.873], [7.644, 9.808, 11.852], [2.157, 7.042, 5.59], [4.888, 3.806, 12.674], [7.951, 8.215, 12.021], [0.257, 4.59, 10.575], [0.805, 8.009, 12.274], [5.635, 9.435, 7.78], [4.702, 1.822, 6.771], [6.578, 3.609, 8.666], [3.113, 8.473, 7.642], [9.916, 4.74, 11.951], [8.9, 8.053, 17.113], [1.97, 3.516, 8.677], [1.523, 3.613, 10.244], [10.328, 1.296, 8.854], [8.047, 4.34, 6.474], [5.659, 2.56, 9.481], [7.188, 3.207, 7.196], [5.518, 9.542, 6.166], [3.479, 2.164, 22.723], [10.478, 0.694, 24.116], [1.769, 7.547, 19.438], [6.974, 2.164, 22.727], [5.224, 4.651, 24.493], [5.23, 7.093, 24.543], [5.164, 8.815, 20.802], [5.23, 9.901, 24.489], [2.547, 4.225, 11.335], [5.251, 6.017, 20.553], [8.749, 6.041, 20.579], [3.536, 10.344, 20.446], [8.724, 0.877, 20.746], [0.016, 4.907, 20.392], [10.476, 4.692, 22.536], [10.473, 7.415, 22.73], [10.484, 9.943, 22.531], [7.164, 4.308, 14.08], [1.731, 9.898, 24.487], [5.288, 7.576, 19.108], [3.476, 4.693, 22.537], [3.413, 4.936, 20.345], [10.476, 2.167, 22.729], [6.989, 5.016, 20.374], [2.983, 3.915, 18.701], [3.477, 7.413, 22.733], [8.724, 4.652, 24.491], [6.834, 3.459, 19.052], [6.981, 7.411, 22.724], [1.719, 2.433, 18.838], [8.793, 7.566, 19.113], [8.85, 8.823, 20.803], [1.731, 1.84, 24.539], [3.479, 0.694, 24.114], [7.524, 3.215, 12.578], [8.723, 7.096, 24.55], [9.377, 0.73, 15.451], [10.392, 3.507, 18.817], [8.758, 3.538, 20.853], [3.483, 9.938, 22.532], [6.977, 5.945, 24.12], [8.725, 3.282, 23.018], [1.667, 3.544, 20.864], [3.889, 1.293, 13.659], [5.069, 3.486, 20.811], [5.345, 0.849, 20.881], [6.976, 0.696, 24.118], [8.726, 8.531, 23.015], [10.086, 0.924, 18.638], [1.724, 4.648, 24.491], [8.731, 9.904, 24.483], [1.74, 6.094, 20.823], [8.674, 2.251, 19.266], [1.726, 8.529, 23.015], [7.592, 2.638, 16.116], [1.78, 8.904, 20.935], [3.349, 9.202, 18.798], [5.224, 1.845, 24.546], [5.226, 3.284, 23.018], [5.23, 8.53, 23.016], [1.72, 7.09, 24.545], [6.977, 9.941, 22.535], [10.472, 5.944, 24.121], [7.037, 10.152, 20.463], [3.447, 6.578, 18.94], [1.728, 3.282, 23.016], [3.474, 5.943, 24.123], [7.034, 6.414, 18.779], [8.725, 1.844, 24.545], [6.978, 4.689, 22.536], [10.494, 10.275, 20.357], [6.567, 5.2, 16.377], [5.522, 2.182, 19.618], [6.632, 10.267, 15.627], [7.697, 1.056, 15.24], [0.55, 2.731, 15.203], [5.183, 3.036, 15.362], [0.115, 6.413, 18.921], [2.837, 9.861, 15.128], [0.282, 9.608, 16.513], [7.032, 8.859, 18.995], [5.221, 8.142, 17.105], [5.709, 7.003, 10.861], [3.998, 2.998, 14.077], [1.769, 0.88, 20.229], [4.05, 1.445, 18.85], [8.868, 7.982, 13.315], [7.076, 7.458, 15.917], [0.386, 7.766, 14.935], [0.236, 8.907, 18.868], [1.69, 1.664, 16.957], [6.874, 1.074, 18.905], [9.532, 3.419, 12.796], [4.459, 10.405, 16.81]]}, "structure_after_r2SCAN": {"cell_angstrom": [10.5, 10.5, 30.0], "elements": "Si O O O O Si Si O O O Si O Si O O Si Si O Si Si O O O O O O O Si O O Si O O O O O O O Si O Si Si O O Si O Si O O O O Si O O O O Si O O O Si O O Si O O Si O O Si Si Si O Hf Hf O O O O O O O O Hf O Hf O O O O O Hf O Hf O Hf O O O O O Hf Hf O O Hf Hf O O O O O Hf Hf O O O O Hf Hf O O O O Hf Hf O O O O Hf Hf O O Hf Hf O Hf Hf O O O Hf O Ge O Ge Ac O O O Ac O O Ge Ge O O O Ac O O O O O Ac", "tags": "0000010110110111001010101011001011000011011001010110110111100001101001002212221211111122212121211221211122121112221111221221121112222221122122111111111111111111111111", "positions_angstrom": [[2.89, 8.423, 6.025], [7.888, 6.806, 6.373], [8.286, 2.009, 7.351], [9.665, 8.575, 5.877], [4.387, 8.602, 5.45], [4.114, 4.441, 11.36], [6.776, 9.222, 8.906], [4.582, 3.563, 10.09], [10.371, 5.776, 12.953], [8.072, 8.752, 8.042], [1.564, 9.117, 11.396], [8.386, 5.002, 11.181], [1.938, 3.24, 7.092], [7.327, 0.114, 9.468], [4.345, 6.055, 11.219], [8.213, 6.07, 9.925], [1.843, 8.073, 8.566], [3.144, 2.26, 6.612], [10.514, 7.347, 13.443], [1.388, 6.0, 6.567], [6.481, 1.937, 10.83], [4.971, 0.527, 5.86], [2.671, 9.902, 12.239], [1.742, 9.541, 5.668], [6.617, 6.06, 9.686], [8.966, 5.626, 8.561], [8.604, 7.526, 10.605], [6.544, 3.836, 15.563], [0.643, 9.047, 8.025], [0.4, 2.81, 6.788], [10.496, 1.086, 10.437], [2.182, 4.626, 6.329], [1.203, 1.076, 13.742], [7.353, 1.589, 13.372], [7.006, 9.18, 5.615], [5.868, 2.868, 6.304], [1.496, 6.551, 8.098], [10.315, 5.756, 6.269], [2.572, 0.266, 13.676], [5.854, 8.547, 10.062], [8.16, 8.385, 6.448], [7.604, 0.634, 10.959], [2.526, 3.814, 14.242], [10.125, 0.452, 6.397], [8.85, 5.644, 6.938], [1.172, 2.112, 10.83], [0.329, 9.528, 6.487], [2.196, 8.343, 10.093], [4.987, 1.571, 8.363], [9.008, 1.422, 11.039], [6.618, 7.367, 12.327], [9.874, 1.693, 7.369], [0.392, 10.097, 10.825], [7.659, 9.79, 11.857], [2.157, 7.042, 5.59], [4.916, 3.78, 12.611], [8.003, 8.208, 12.008], [0.207, 4.495, 10.527], [0.843, 7.965, 12.209], [5.635, 9.435, 7.78], [4.702, 1.822, 6.771], [6.578, 3.609, 8.666], [3.113, 8.473, 7.642], [9.88, 4.685, 11.911], [8.975, 8.086, 16.886], [1.97, 3.516, 8.677], [1.518, 3.58, 10.245], [10.328, 1.296, 8.854], [8.047, 4.34, 6.474], [5.653, 2.563, 9.485], [7.188, 3.207, 7.196], [5.518, 9.542, 6.166], [3.554, 2.27, 22.472], [10.553, 0.8, 23.865], [1.839, 7.624, 19.205], [7.049, 2.269, 22.476], [5.298, 4.757, 24.242], [5.304, 7.198, 24.292], [5.228, 8.92, 20.548], [5.305, 10.006, 24.238], [2.539, 4.252, 11.291], [5.35, 6.104, 20.33], [8.832, 6.137, 20.33], [3.591, 10.436, 20.214], [8.784, 0.977, 20.514], [0.09, 4.984, 20.125], [10.55, 4.797, 22.284], [10.548, 7.521, 22.479], [10.558, 10.048, 22.28], [7.116, 4.339, 14.065], [1.806, 10.004, 24.236], [5.37, 7.646, 18.899], [3.551, 4.798, 22.286], [3.501, 5.044, 20.106], [10.551, 2.272, 22.478], [7.08, 5.1, 20.12], [3.106, 4.018, 18.463], [3.551, 7.518, 22.482], [8.799, 4.757, 24.24], [6.908, 3.53, 18.814], [7.056, 7.517, 22.473], [1.856, 2.529, 18.647], [8.885, 7.653, 18.875], [8.907, 8.926, 20.564], [1.805, 1.945, 24.288], [3.554, 0.799, 23.863], [7.406, 3.285, 12.544], [8.797, 7.201, 24.299], [9.401, 0.804, 15.24], [10.492, 3.561, 18.534], [8.848, 3.64, 20.582], [3.557, 10.043, 22.281], [7.052, 6.051, 23.869], [8.8, 3.387, 22.767], [1.748, 3.638, 20.601], [3.892, 1.285, 13.594], [5.139, 3.578, 20.561], [5.42, 0.947, 20.653], [7.05, 0.802, 23.867], [8.801, 8.637, 22.764], [10.119, 0.958, 18.388], [1.799, 4.753, 24.24], [8.805, 10.01, 24.232], [1.803, 6.183, 20.584], [8.748, 2.314, 19.021], [1.801, 8.634, 22.764], [7.613, 2.644, 15.993], [1.848, 8.994, 20.693], [3.349, 9.311, 18.565], [5.299, 1.95, 24.294], [5.3, 3.389, 22.767], [5.304, 8.635, 22.765], [1.795, 7.196, 24.294], [7.052, 10.047, 22.284], [10.547, 6.049, 23.87], [7.104, 10.234, 20.21], [3.528, 6.672, 18.734], [1.802, 3.387, 22.764], [3.548, 6.049, 23.872], [7.118, 6.495, 18.513], [8.799, 1.95, 24.294], [7.052, 4.795, 22.285], [10.554, 10.359, 20.125], [6.404, 5.16, 16.355], [5.597, 2.264, 19.387], [6.657, 10.269, 15.433], [7.714, 1.065, 15.102], [0.508, 2.841, 15.164], [5.172, 2.945, 15.299], [0.201, 6.46, 18.659], [2.76, 9.832, 14.97], [0.335, 9.66, 16.326], [7.104, 8.935, 18.739], [5.212, 8.186, 16.924], [5.722, 7.012, 10.858], [3.97, 2.98, 14.035], [1.821, 0.973, 20.019], [4.09, 1.544, 18.647], [8.953, 7.952, 13.264], [7.056, 7.421, 15.816], [0.517, 7.632, 14.872], [0.276, 8.959, 18.668], [1.8, 1.735, 16.767], [6.93, 1.146, 18.655], [9.444, 3.402, 12.759], [4.45, 10.479, 16.613]]}, "run_times": ["melt and quench of 2 cells with the learned potential PET-MAD, 64 runs (166 atoms): 2,563 to 6,130 s each on 4 vCPUs (AMD EPYC, Intel Xeon).", "r²SCAN relaxation, 128 runs (166 atoms): 280 to 3,673 s each on 16 vCPUs (AMD EPYC, Intel Xeon).", "HSE06 single point, 4 runs (166 atoms): 729 to 1,142 s each on 16 vCPUs (AMD EPYC)."]}